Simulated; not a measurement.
{"formula": "HfRhSn", "space_group": "P-62m", "property": "orbital make-up of the electronic states", "method": {"name": "r²SCAN, with Löwdin's projections of the states", "program": "our DFT code", "known_error": "In our tests on 61 crystals, our DFT code and VASP agreed within 0.05 eV on a centre and 1 point on a share nine times in ten, but another choice of orbitals often changes a share by 10 to 60% of itself, and typically moves a centre by 0.1 eV, or by 0.3 for an early metal's d and 0.7 for a metal's p."}, "notes": ["Our DFT code projects the states on free atoms' orbitals, made orthogonal by Löwdin's method, and our own script averages over energy, so counts and shares are approximate.", "A shell's centre is the mean energy of the middle 80% of its filled states, over all its element's atoms, and its marks are the means around their 10% and 90% points. Its count includes its share of the bonds, so a formally empty shell has one too.", "Energies are from the Fermi level, and states are counted down to −12 eV, or −17 for Hf 5d, Sn 5s and Sn 5p. A shell may have gaps between its marks, so its centre is a mean and needn't be a level. Weight in a distant band can pull a mark far out, and the centre too.", "Densities of states are of both spins, and are converged to about 5%, except beside narrow peaks and in dips. Those at the Fermi level are averaged over about 0.1 eV, so beside a steep edge they take in its tail.", "The rest of the states lies in shells that aren't named, such as most elements' outer s, or in no orbital, as between the atoms. Most metals' empty p shells aren't projected on, so their neighbours' counts and shares take in part of that weight.", "These states are calculated without spin–orbit coupling, which would split Hf 5d and Sn 5p.", "The remaining notes are on the crystal's structure and ground state.", "A real form can lie above another if it is made at high pressure or temperature. DFT can also misrank two forms, as r²SCAN puts rutile above anatase, and hcp Co above bcc."], "values": {"filled_shells": {"Hf 5d": {"electrons_per_atom": 2.9, "centre_eV": -2.97, "lower_mark_eV": -6.5, "upper_mark_eV": -0.8}, "Rh 4d": {"electrons_per_atom": 8.4, "centre_eV": -3.24, "lower_mark_eV": -4.9, "upper_mark_eV": -1.6}, "Sn 5s": {"electrons_per_atom": 1.3, "centre_eV": -8.75, "lower_mark_eV": -10.4, "upper_mark_eV": -4.4}, "Sn 5p": {"electrons_per_atom": 2.9, "centre_eV": -3.85, "lower_mark_eV": -6.7, "upper_mark_eV": -1.1}}, "states_at_the_fermi_level_per_eV_per_atom": 0.25, "mean_states_per_eV_per_atom_in_ranges_from_the_fermi_level": {"−1.5 to 0 eV": 0.47, "−0.3 to 0 eV": 0.22, "0 to 0.3 eV": 0.29, "0 to 1.5 eV": 0.69}, "shares_at_the_fermi_level_percent": {"Hf 5d": 42, "Rh 4d": 28, "Sn 5p": 17, "Sn 5s": 2, "the rest": 11}, "states_at_the_fermi_level_per_eV_per_atom_of_its_element": {"Hf 5d": 0.31, "Rh 4d": 0.21, "Sn 5s": 0.016, "Sn 5p": 0.13}}, "structure": {"cell": {"a": 7.345, "c": 3.597}, "sites": [["Hf", "3f", 0.3956, 0, 0], ["Rh", "1a", 0, 0, 0], ["Rh", "2d", "1/3", "2/3", 0.5], ["Sn", "3g", 0.7312, 0, 0.5]], "relaxed_in": "r²SCAN", "starting_structure": "a calculated one from the Materials Project"}, "ground_state": {"method": "r²SCAN", "program": "our DFT code", "energy_above_hull_meV_per_atom": 17, "magnetic_order": "none"}, "notes_on_the_results": {"notes": ["Within 1.5 eV of the Fermi level the density of states, per eV and atom and averaged over about 0.1 eV, is highest (1.25) at +0.85 eV. It stays above half of that from +0.63 to +1.38 eV. Within 1.5 eV of the Fermi level it is lowest (0.21) at −0.25 eV.", "The remaining notes are on the crystal's structure and ground state.", "The crystal lies 17 meV per atom above another structure of this formula, one from the Materials Project in space group P-62c."]}, "run_times": {"this_property": ["Our DFT code, r²SCAN single point with density of states (9 atoms, 360 k-points, 2,178-point k-mesh for the density of states): 26 s on 16 vCPUs (AMD EPYC)."]}}